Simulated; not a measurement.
{"material": "amorphous SiO₂/largely crystalline HfO₂ with an oxide layer of 75% Ca and 25% Sr", "family": "dipole layers between amorphous silica and largely crystalline hafnia", "design": {"dopant": "Sr", "codopant": "Ca", "share": 75}, "added_cations_1e14_per_cm2": {"Ca": 5.44, "Sr": 1.81}, "method": "Learned potentials made this structure. NEP89 quenched the two films, and PET-MAD relaxed them, and then, with every mass set to 25 u, melted the middle of the stack at 5000 K, held it at 3200 K for 4.5 ps, cooled it to 1400 K in 9 ps and then to 100 K, and relaxed it. r²SCAN at 500 eV (PAW, Γ point, dipole correction) then relaxed it for up to 12 steps, towards 0.12 eV/Å. Atoms tagged 0 stayed where the potentials put them, and those tagged 2 moved as one body. The undoped stacks' and crystalline oxides' values were calculated beforehand in the DFT code, with the same PAW files. A threshold shift is the vacuum step of a blank, which is the same stack with a layer of HfO₂, less this stack's.", "check_against_measurements": "This method missed its check: for six elements, differences between mean shifts were 0.32 V off, where 0.25 was allowed and predicting no change gives 0.44. That supports a large change's direction, and not its size. The other quantities are unchecked. No measured shift was compared for Ca. Measured with Sr alone, in other stacks: the most negative of five caps of unknown dose (Kirsch et al., Applied Physics Letters, 2008), whose shifts were 0.25 to 0.6 V in size (Sivasubramani et al., VLSI Symposium 2007).", "limits": "There is no silicon channel, gate metal or fixed charge, and the layer was put at the interface by hand. The potentials have no explicit long-range electrostatics. PET-MAD's energies favour large dipoles more than r²SCAN's do, so it probably exaggerates differences between layers. The slab's free faces can set its gap. The melt's height is fixed by an assumed volume for each oxide, which the added thickness mostly repeats.", "note": "This is one small glass. Its step scatters from glass to glass by 0.6 to 1.2 V, depending on the layer, so only the mean of many is a prediction. A state's shares are as the DFT code divides it among the atoms, and another division would give other shares.", "zero_of_the_shifts": "The blank only adds HfO₂ to HfO₂, which should shift nothing, yet its vacuum step lies 0.26 ± 0.05 V from that of the stack with no layer, for an unknown cause. So the zero of these shifts is unsure by about that much, and those from the blank were mostly more negative than the measured ones.", "threshold_shift_of_all_cells_V": {"mean": -0.994, "standard_error": 0.088, "cells": 128, "mean_from_the_stack_with_no_layer": -0.729}, "r2SCAN": {"vacuum_step_hafnia_less_silica_eV": 0.006, "slab_gap_eV": 3.905, "highest_filled_state_shares": {"Si": 0.0, "O": 0.95, "Hf": 0.05, "Ca": 0.0, "Sr": 0.0}, "lowest_empty_state_shares": {"Si": 0.18, "O": 0.62, "Hf": 0.08, "Ca": 0.11, "Sr": 0.01}, "threshold_shift_V": -1.632, "largest_force_left_eV_per_angstrom": 0.099, "dopants": {"Ca": {"effective_coordination_number": 4.45, "oxygen_bond_angstrom": 2.328, "share_of_its_oxygens_on_Si": 0.52, "share_of_its_oxygens_on_Hf": 0.64}, "Sr": {"effective_coordination_number": 5.73, "oxygen_bond_angstrom": 2.55, "share_of_its_oxygens_on_Si": 0.58, "share_of_its_oxygens_on_Hf": 0.75}}, "Si_O_Si_bridges": 40, "oxygens_on_one_Si": 16, "O_O_bonds": 0}, "structure_from_the_learned_potentials": {"cell_angstrom": [10.5, 10.5, 28.0], "elements": "Si Si O O Si O O Si O Si Si Si O O O O Si Si O O O O Si O O O O O Si O Si O O O O O Si O Si O Si O O O O O O O O O Si O Si Si Si Si O Si O O O O O Si Si O O O O O O Si O O O O O O Hf O O O O O Hf O O Hf O Hf O O Hf O O O Hf Hf O Hf Hf O O Hf O O O O Hf Hf O Hf Hf Hf O O O O Hf O O O O O O O Hf O Hf Hf O O Hf O O O O Hf Hf Hf O Hf O O Ca O O O Ca Ca Ca O O Ca Sr O O Sr Ca O", "tags": "1001111011100101110100101010010110101001110001111110100011100001001110101122122121122222211111211212222112122221212111122211111121222121212111221111111111111111", "positions_angstrom": [[3.341, 5.79, 14.616], [10.06, 7.42, 6.103], [2.42, 7.739, 7.241], [3.433, 8.167, 9.641], [10.134, 3.754, 13.405], [0.799, 3.394, 9.33], [4.296, 2.151, 11.349], [6.4, 3.985, 6.649], [5.441, 9.71, 9.972], [3.074, 1.127, 11.73], [8.151, 0.029, 12.153], [7.18, 6.887, 5.797], [9.618, 8.591, 7.155], [2.519, 1.359, 13.224], [2.889, 2.609, 8.165], [0.741, 9.518, 9.662], [10.227, 3.692, 10.467], [7.521, 4.1, 9.44], [6.654, 5.325, 5.707], [10.305, 5.308, 10.546], [2.307, 5.9, 5.446], [6.117, 7.909, 5.066], [4.952, 3.6, 10.955], [0.992, 3.598, 6.64], [3.959, 4.395, 9.881], [8.722, 7.001, 5.237], [9.558, 7.629, 9.812], [6.251, 1.048, 8.213], [8.091, 9.01, 7.52], [5.451, 4.378, 12.232], [3.432, 8.661, 8.092], [2.098, 1.075, 10.404], [8.591, 3.942, 13.862], [0.709, 1.144, 8.087], [8.784, 3.214, 9.916], [4.889, 4.062, 7.219], [9.042, 6.34, 10.622], [2.571, 5.163, 7.92], [4.986, 8.916, 5.691], [0.812, 7.939, 11.839], [1.618, 0.216, 9.088], [0.32, 2.875, 14.613], [0.806, 8.001, 5.199], [0.138, 6.085, 6.864], [6.625, 2.439, 6.068], [0.512, 8.668, 14.635], [7.309, 0.753, 10.881], [8.744, 6.774, 12.112], [10.48, 3.089, 11.927], [7.703, 5.602, 10.041], [4.36, 8.894, 10.835], [2.778, 10.134, 8.084], [10.372, 8.7, 10.743], [1.266, 2.675, 7.974], [3.678, 4.028, 8.286], [6.469, 0.862, 6.588], [6.246, 3.297, 10.002], [6.478, 10.049, 14.548], [7.048, 9.642, 12.997], [7.447, 4.266, 7.848], [7.717, 10.283, 6.532], [4.834, 8.659, 7.297], [3.55, 8.438, 5.004], [6.698, 0.108, 9.511], [1.484, 5.181, 6.694], [7.299, 7.582, 7.282], [4.577, 7.65, 11.762], [7.84, 9.578, 8.998], [3.199, 4.186, 14.482], [5.354, 0.035, 5.664], [3.594, 10.039, 11.742], [2.321, 7.546, 5.626], [2.047, 3.696, 16.876], [2.759, 6.386, 16.097], [3.605, 4.29, 22.944], [6.05, 7.784, 22.992], [7.38, 0.892, 19.31], [6.37, 6.032, 21.18], [7.487, 0.784, 21.46], [3.78, 1.552, 16.189], [3.649, 6.029, 20.984], [5.044, 4.45, 17.693], [9.765, 8.964, 17.229], [8.904, 9.532, 20.983], [7.488, 4.283, 21.466], [8.858, 7.784, 22.941], [3.604, 0.785, 22.935], [2.239, 7.781, 21.462], [6.045, 0.78, 22.985], [2.326, 2.503, 15.156], [8.126, 2.601, 16.869], [2.43, 1.021, 19.126], [10.371, 9.599, 19.076], [1.275, 1.251, 16.6], [8.852, 0.786, 22.936], [7.613, 9.641, 15.683], [3.136, 5.215, 17.92], [10.152, 6.032, 22.569], [8.538, 6.075, 17.694], [2.239, 4.283, 21.466], [4.904, 9.53, 22.564], [6.369, 2.534, 21.178], [1.124, 9.533, 21.182], [8.366, 7.745, 16.295], [2.756, 8.968, 15.936], [6.049, 4.279, 22.996], [9.338, 9.631, 11.547], [8.898, 2.537, 20.984], [4.901, 6.03, 22.572], [2.235, 0.784, 21.464], [3.648, 2.54, 20.985], [9.992, 5.94, 19.098], [7.49, 7.782, 21.465], [8.472, 2.504, 18.819], [1.12, 6.031, 21.175], [10.134, 1.188, 18.814], [2.608, 6.685, 13.497], [1.201, 6.327, 18.079], [1.268, 2.548, 18.435], [8.856, 4.29, 22.942], [3.652, 9.53, 20.979], [1.118, 2.532, 21.174], [1.603, 9.148, 18.205], [10.212, 7.783, 19.693], [6.488, 7.271, 16.826], [2.278, 4.127, 19.367], [1.119, 7.854, 16.563], [0.327, 5.22, 13.413], [10.151, 9.531, 22.571], [6.402, 5.979, 18.487], [0.8, 7.78, 22.992], [0.795, 0.784, 22.993], [4.901, 2.532, 22.571], [7.142, 7.628, 19.416], [0.799, 4.28, 22.992], [7.448, 4.298, 19.332], [3.608, 7.783, 22.934], [4.569, 7.868, 16.326], [10.15, 2.533, 22.568], [2.928, 0.073, 17.358], [4.863, 6.299, 14.862], [10.136, 7.077, 13.678], [6.375, 9.531, 21.172], [8.898, 6.034, 20.983], [6.194, 9.537, 18.938], [10.215, 6.57, 15.782], [4.679, 9.641, 17.465], [6.236, 1.155, 14.637], [2.586, 9.028, 13.664], [6.983, 2.634, 13.079], [5.786, 2.484, 16.543], [5.211, 9.044, 14.708], [8.689, 1.154, 13.123], [9.541, 4.376, 16.167], [6.393, 6.689, 12.999], [8.258, 7.266, 14.436], [4.404, 6.862, 18.199], [9.53, 0.736, 15.478], [2.537, 6.389, 11.308], [10.135, 3.864, 18.541]]}, "structure_after_r2SCAN": {"cell_angstrom": [10.5, 10.5, 28.0], "elements": "Si Si O O Si O O Si O Si Si Si O O O O Si Si O O O O Si O O O O O Si O Si O O O O O Si O Si O Si O O O O O O O O O Si O Si Si Si Si O Si O O O O O Si Si O O O O O O Si O O O O O O Hf O O O O O Hf O O Hf O Hf O O Hf O O O Hf Hf O Hf Hf O O Hf O O O O Hf Hf O Hf Hf Hf O O O O Hf O O O O O O O Hf O Hf Hf O O Hf O O O O Hf Hf Hf O Hf O O Ca O O O Ca Ca Ca O O Ca Sr O O Sr Ca O", "tags": "1001111011100101110100101010010110101001110001111110100011100001001110101122122121122222211111211212222112122221212111122211111121222121212111221111111111111111", "positions_angstrom": [[3.318, 5.692, 14.512], [10.06, 7.42, 6.103], [2.42, 7.739, 7.241], [3.428, 8.138, 9.62], [10.158, 3.72, 13.338], [0.8, 3.395, 9.319], [4.263, 2.099, 11.3], [6.4, 3.985, 6.649], [5.445, 9.667, 9.928], [3.064, 1.059, 11.686], [8.135, 0.01, 12.127], [7.18, 6.887, 5.797], [9.618, 8.591, 7.155], [2.498, 1.256, 13.178], [2.889, 2.609, 8.165], [0.708, 9.471, 9.592], [10.204, 3.661, 10.434], [7.497, 4.059, 9.435], [6.654, 5.325, 5.707], [10.254, 5.278, 10.487], [2.307, 5.9, 5.446], [6.117, 7.909, 5.066], [4.949, 3.536, 10.932], [0.992, 3.598, 6.64], [3.954, 4.375, 9.884], [8.722, 7.001, 5.237], [9.5, 7.605, 9.756], [6.251, 1.048, 8.213], [8.091, 9.01, 7.52], [5.485, 4.282, 12.212], [3.432, 8.661, 8.092], [2.061, 1.027, 10.392], [8.619, 3.954, 13.786], [0.709, 1.144, 8.087], [8.766, 3.176, 9.882], [4.889, 4.062, 7.219], [9.002, 6.311, 10.573], [2.571, 5.163, 7.92], [4.986, 8.916, 5.691], [0.786, 7.898, 11.757], [1.593, 0.188, 9.071], [0.312, 2.83, 14.551], [0.806, 8.001, 5.199], [0.138, 6.085, 6.864], [6.625, 2.439, 6.068], [0.496, 8.598, 14.554], [7.282, 0.744, 10.874], [8.731, 6.763, 12.057], [10.479, 3.025, 11.873], [7.652, 5.558, 10.047], [4.381, 8.842, 10.803], [2.778, 10.134, 8.084], [10.336, 8.672, 10.683], [1.266, 2.675, 7.974], [3.678, 4.028, 8.286], [6.469, 0.862, 6.588], [6.209, 3.246, 9.935], [6.453, 9.94, 14.501], [7.056, 9.584, 12.952], [7.447, 4.266, 7.848], [7.717, 10.283, 6.532], [4.834, 8.659, 7.297], [3.55, 8.438, 5.004], [6.69, 0.098, 9.506], [1.484, 5.181, 6.694], [7.299, 7.582, 7.282], [4.603, 7.584, 11.706], [7.842, 9.582, 8.99], [3.136, 4.1, 14.329], [5.354, 0.035, 5.664], [3.603, 9.985, 11.69], [2.321, 7.546, 5.626], [2.081, 3.579, 16.78], [2.751, 6.254, 16.003], [3.572, 4.125, 22.798], [6.017, 7.619, 22.846], [7.339, 0.746, 19.146], [6.337, 5.867, 21.034], [7.454, 0.619, 21.314], [3.753, 1.42, 16.085], [3.616, 5.864, 20.838], [5.022, 4.299, 17.589], [9.752, 8.834, 17.142], [8.871, 9.367, 20.837], [7.455, 4.118, 21.32], [8.825, 7.619, 22.795], [3.571, 0.62, 22.789], [2.206, 7.616, 21.316], [6.012, 0.615, 22.839], [2.321, 2.409, 15.074], [8.107, 2.457, 16.74], [2.392, 0.863, 19.008], [10.364, 9.454, 18.99], [1.262, 1.14, 16.493], [8.819, 0.621, 22.79], [7.57, 9.529, 15.65], [3.128, 5.078, 17.83], [10.119, 5.867, 22.423], [8.536, 5.924, 17.582], [2.206, 4.118, 21.32], [4.87, 9.365, 22.418], [6.336, 2.369, 21.032], [1.091, 9.368, 21.036], [8.348, 7.627, 16.23], [2.741, 8.831, 15.847], [6.016, 4.114, 22.85], [9.328, 9.634, 11.489], [8.864, 2.372, 20.838], [4.868, 5.866, 22.426], [2.202, 0.619, 21.318], [3.615, 2.375, 20.839], [9.995, 5.785, 18.998], [7.457, 7.617, 21.32], [8.467, 2.342, 18.69], [1.087, 5.866, 21.029], [10.108, 1.032, 18.686], [2.599, 6.646, 13.43], [1.19, 6.186, 17.968], [1.253, 2.404, 18.317], [8.823, 4.125, 22.796], [3.619, 9.365, 20.833], [1.086, 2.368, 21.028], [1.593, 8.994, 18.105], [10.204, 7.625, 19.579], [6.472, 7.118, 16.709], [2.242, 3.977, 19.244], [1.11, 7.72, 16.484], [0.365, 5.174, 13.263], [10.118, 9.366, 22.425], [6.392, 5.824, 18.372], [0.767, 7.615, 22.846], [0.762, 0.619, 22.847], [4.868, 2.368, 22.425], [7.147, 7.475, 19.271], [0.766, 4.115, 22.846], [7.418, 4.128, 19.187], [3.575, 7.618, 22.788], [4.56, 7.727, 16.228], [10.117, 2.368, 22.423], [2.906, -0.073, 17.24], [4.847, 6.167, 14.761], [10.127, 7.013, 13.612], [6.342, 9.366, 21.026], [8.865, 5.869, 20.837], [6.19, 9.373, 18.794], [10.205, 6.454, 15.668], [4.677, 9.536, 17.332], [6.192, 1.036, 14.616], [2.58, 8.989, 13.607], [6.962, 2.61, 13.187], [5.758, 2.224, 16.631], [5.196, 8.918, 14.612], [8.668, 1.124, 13.112], [9.465, 4.258, 16.089], [6.394, 6.618, 12.953], [8.252, 7.23, 14.362], [4.4, 6.736, 18.095], [9.533, 0.594, 15.422], [2.498, 6.349, 11.265], [10.12, 3.707, 18.398]]}, "run_times": ["melt and quench of 2 cells with the learned potential PET-MAD, 64 runs (160 atoms): 1,913 to 5,039 s each on 4 vCPUs (AMD EPYC, Intel Xeon).", "r²SCAN relaxation, 128 runs (160 atoms): 140 to 830 s each on 16 vCPUs (AMD EPYC, Intel Xeon).", "HSE06 single point, 4 runs (160 atoms): 437 to 638 s each on 16 vCPUs (AMD EPYC)."]}